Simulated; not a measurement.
{"formula": "Ca2Mo3O8", "space_group": "P-1", "property": "relaxed structure and formation energy", "method": {"name": "r²SCAN+U (U = 2.7 eV on Mo)", "program": "our DFT code", "known_error": "On oxides and halides with a U in our tests, it missed measured formation enthalpies by 0.03 eV per atom and volumes by 1% on average. Its competing phases and elements may have used any of our builds. Put on one zero, their energies agreed within 0.13 meV per atom in nine of ten, but about one magnetic run in fifty ended in another state."}, "notes": ["A learned potential took the relaxation's first steps, and DFT finished it. No distortion of lower symmetry was looked for, except any that an order of spins or orbitals brings, so the crystal may be unstable against one.", "The hull is built from a list of measured and predicted phases of these elements, in the same method. Most of those were relaxed by a learned potential and then loosely by DFT, which in a few left the potential's cell as it was.", "The energies of the metals with a U, and of O₂, F₂ and Cl₂, each have a shift that is fitted to measured formation enthalpies.", "A label such as Mo1 counts that element's sites, in the structure's order.", "The formation energy is relative to fcc Ca, Mo's fitted energy and O₂'s fitted energy.", "In r²SCAN+U, our DFT code puts Mo₂O₃, of which our lists have no measured sample, 0.2 eV per Mo below a mixture of Mo and MoO₂, with the metal at its fitted energy. VASP, whose U acts on other orbitals, puts it 0.1 eV above. So the energy of a reaction in which trivalent Mo changes its valence is unsure by a few tenths of an eV per Mo, which can bear on the energy above the hull.", "The gap in r²SCAN+U may be too narrow, but a U on Mo or W can also open a gap in a crystal that is really a metal.", "r²SCAN+U can choose the wrong magnetic order, or give one to a crystal that really has none.", "With a U, an order of the d orbitals can distort a crystal far more than it really does."], "caution": "Some of these results are doubtful; see the notes after them.", "values": {"formation_energy_eV_per_atom": -2.468, "energy_above_hull_meV_per_atom": 46, "band_gap_eV": 1.54, "gap_is_direct": false, "least_direct_gap_eV": 1.61, "density_g_per_cm3": 4.72, "volume_Å3_per_atom": 13.43, "magnetic_order": "ferrimagnetic", "kind_of_order_is_decided_in_this_method": false, "net_moment_μB_per_formula_unit": 2.0, "dimensions_of_bonding": 3, "is_polar": false, "nearest_neighbours_Å": {"Mo–O": 1.92, "Ca–O": 2.32}, "neighbours": {"Ca": "6 O at 2.32 to 2.49 Å [distorted CaO₆ trigonal prism]", "Mo1 and Mo2": "6 O at 1.92 to 2.13 Å [MoO₆ octahedron, uneven bonds, angles 78 to 104°]", "O1 and O2": "2 Mo at 2.01 to 2.05 Å (97 to 101° apart) and 2 Ca at 2.34 to 2.49 Å", "O3": "3 Mo (1 at 2.10 and 2 at 2.13 Å) and 1 Ca at 2.36 Å", "O4": "2 Mo at 1.92 and 2.09 Å (101° apart) and 1 Ca at 2.32 Å"}, "shortest_distances_of_other_pairs_Å": {"Mo–Mo": 3.04, "Ca–Mo": 3.4, "Ca–Ca": 3.75}, "lowest_mixture_of_other_formulas": [{"formula": "CaMo2O4", "space_group": "Pnma", "share_of_atoms": 0.538, "formation_energy_eV_per_atom": -2.387, "structure_is_from": "the Materials Project"}, {"formula": "CaMoO4", "space_group": "I4_1/a", "share_of_atoms": 0.462, "formation_energy_eV_per_atom": -2.662, "structure_is_from": "the Materials Project"}], "energy_above_that_mixture_meV_per_atom": 46}, "structure": {"cell": {"a": 5.213, "b": 6.393, "c": 6.441, "alpha": 119.61, "beta": 107.75, "gamma": 90.31}, "sites": [["Ca", "2i", 0.1584, 0.7231, 0.4442], ["Mo", "1a", 0, 0, 0], ["Mo", "2i", 0.4926, 0.2627, 0.0075], ["O", "2i", 0.0988, 0.1048, 0.7779], ["O", "2i", 0.0991, 0.6765, 0.7897], ["O", "2i", 0.424, 0.0933, 0.2051], ["O", "2i", 0.438, 0.5913, 0.202]], "relaxed_in": "r²SCAN+U (U = 2.7 eV on Mo)", "before_relaxation": {"source": "a calculated one from the Open Quantum Materials Database", "space_group": "Cm", "cell": {"a": 11.648, "b": 5.815, "c": 5.033, "beta": 108.41}, "sites": [["Ca", "2a", 0, 0, 0], ["Ca", "2a", 0.4678, 0, 0.339], ["Mo", "2a", 0.7292, 0, 0.1271], ["Mo", "4b", 0.2288, 0.2283, 0.6935], ["O", "2a", 0.1054, 0, 0.7073], ["O", "2a", 0.3403, 0, 0.5954], ["O", "2a", 0.608, 0, 0.7389], ["O", "2a", 0.8209, 0, 0.5725], ["O", "4b", 0.1354, 0.2667, 0.2678], ["O", "4b", 0.3495, 0.2667, 0.0709]]}}, "notes_on_the_results": {"notes": ["The crystal's relaxation began in space group Cm with 13 atoms in the primitive cell, and didn't keep that symmetry.", "Through its 6 O, Ca shares edges with 2 Ca and 3 Mo, and corners with 7 Mo. Through its 6 O, Mo1 shares edges with 2 Ca and 4 Mo, and corners with 6 Ca. Through its 6 O, Mo2 shares edges with 2 Ca and 4 Mo, and corners with 4 Ca.", "Learned potentials relaxed some other structures of this formula and put them higher, and DFT didn't calculate them, so one may still be lower.", "The magnetic order is undecided, since the lowest states are too close to rank with confidence.", "Occupations of the d shells' natural orbitals, out of 1 for each spin, with U = 2.7 eV on Mo: Mo1, majority 0.98, 0.96, 0.37, 0.33, 0.27 and minority 0.34, 0.31, 0.23, 0.16, 0.15; Mo2, majority 0.98, 0.97, 0.38, 0.33, 0.32 and minority 0.33, 0.31, 0.22, 0.15 × 2.", "The electrons with a U may settle in several states, and this is the lowest that a search found in this cell. The orbitals with a U have less symmetry than the starting structure, and the atoms were free to follow.", "The band gap runs from the top of the valence bands at the zone-boundary point k = (0.5, 0, 0) in the majority spin to the bottom of the conduction bands at the zone-boundary point k = (0, 0, 0.5) in the other. The least direct gap within one spin lies at the zone-boundary point k = (0.5, 0, 0). Here k is in the reciprocal axes of the conventional cell.", "A U works against bonds between atoms of Mo or W, and favours moments in their place. In our tests the U stretched the Mo–Mo pairs of four halides 0.6 to 0.7 Å beyond their measured lengths, which r²SCAN alone missed by 0.2 to 0.3. It stretched two other crystals' by 0.2, and left several as they were. In this crystal, atoms of Mo or W have moments, and their polyhedra share edges or faces. Not all such neighbours really bond. But if these do, their moments, their couplings and the gap may be false, and a form with shorter bonds may be more stable. An oxide may also seem much more stable than it is: of 36 with such moments, the U lowered the energy above the hull in 28, and by over 100 meV per atom in 11."]}, "run_times": {"relaxation_and_ground_state": ["The learned potential PET-MAD, first guess at the structure, which DFT may not use (13 atoms): 10 s on 4 vCPUs (Intel Xeon).", "Our DFT code, r²SCAN+U single point, 7 runs (13 atoms, 60 k-points, spin-polarised): 41 to 94 s each on 4 vCPUs (AMD EPYC), summing to 8.0 min.", "Our DFT code, r²SCAN+U single point (26 atoms, 126 k-points, spin-polarised): 7.6 min on 32 vCPUs (AMD EPYC).", "Our DFT code, r²SCAN+U single point, 2 runs (26 atoms, spin-polarised, light settings): 1.7 min (50 k-points) and 6.0 min (64 k-points) on 16 vCPUs (AMD EPYC).", "Our DFT code, r²SCAN+U search for the lowest filling of the orbitals, 3 runs (13 atoms, spin-polarised, light settings): from 8 s (3×3×3 k-mesh) to 3.1 min (16 k-points) on 4 vCPUs (AMD EPYC), summing to 4.2 min.", "Our DFT code, r²SCAN+U single point, 25 runs (13 atoms): from 6 s (36 k-points, light settings) to 41 s (96 k-points, spin-polarised, light settings) on 4 vCPUs (AMD EPYC), summing to 9.2 min.", "Our DFT code, r²SCAN+U single point, 41 runs (spin-polarised): from 6 s (26 atoms, 18 k-points, light settings) to 1.9 min (26 atoms, 96 k-points, light settings) on 16 vCPUs (AMD EPYC), summing to 14 min.", "Our DFT code, r²SCAN+U relaxation, 31 runs: from 9 s (13 atoms, 120 k-points, 2 steps) to 5.6 min (26 atoms, 108 k-points, spin-polarised, 12 steps) on 16 vCPUs, summing to 36 min.", "Our DFT code, r²SCAN+U single point with band energies, 3 runs (13 atoms, 252 k-points, spin-polarised): from 17 s (bands at 15 k-points) to 25 s (bands at 203 k-points) on 16 vCPUs (AMD EPYC), summing to 60 s.", "Together these used 21 vCPU-hours."]}}